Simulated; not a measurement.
{"formula": "LaMg2CuAu4", "space_group": "R-3m", "property": "electric field gradients and quadrupole couplings", "method": {"name": "r²SCAN", "program": "dft", "known_error": "These runs use's own PAW data, which differ from the ground state's."}, "notes": ["The gradients are for atoms at rest. Vzz is the tensor's principal value of largest size. A coupling is the size of eQVzz/h, for the isotope's tabulated quadrupole moment Q (Stone, IAEA, INDC(NDS)-0833, 2021). A site's number counts its element's sites in the structure's order.", "Spin–orbit coupling is left out, which can move the gradients at and beside Au. In our tests it moved some heavy elements' by next to nothing, and Bi's in Bi₂Se₃ by over half."], "caution": "Some of these results are doubtful; see the notes after them.", "values": {"sites": {"La": {"Vzz_1e21_V_per_m2": -2.28, "asymmetry": 0.0, "isotope": "139La", "quadrupole_coupling_size_MHz": 11.4, "highest_NQR_line_MHz": 2.43}, "Mg": {"Vzz_1e21_V_per_m2": 1.34, "asymmetry": 0.0, "isotope": "25Mg", "quadrupole_coupling_size_MHz": 6.43, "highest_NQR_line_MHz": 1.93}, "Cu": {"Vzz_1e21_V_per_m2": 0.99, "asymmetry": 0.0, "isotope": "63Cu", "quadrupole_coupling_size_MHz": 5.29, "highest_NQR_line_MHz": 2.64}, "Au1": {"Vzz_1e21_V_per_m2": 9.39, "asymmetry": 0.0, "Vzz_axis": "along c (towards a neighbouring Mg)", "isotope": "197Au", "quadrupole_coupling_size_MHz": 124, "highest_NQR_line_MHz": 62.1}, "Au2": {"Vzz_1e21_V_per_m2": -6.0, "asymmetry": 0.0, "Vzz_axis": "along c (towards a neighbouring Cu)", "isotope": "197Au", "quadrupole_coupling_size_MHz": 79.4, "highest_NQR_line_MHz": 39.7}}}, "structure": {"cell": {"a": 4.516, "c": 26.897}, "sites": [["La", "3a", 0, 0, 0], ["Mg", "6c", 0, 0, 0.2328], ["Cu", "3b", 0, 0, 0.5], ["Au", "6c", 0, 0, 0.1304], ["Au", "6c", 0, 0, 0.4014]], "relaxed_in": "r²SCAN", "starting_structure": "a calculated one from the Alexandria database"}, "ground_state": {"method": "r²SCAN", "program": "dft", "energy_above_hull_meV_per_atom": 97, "magnetic_order": "none"}, "notes_on_the_results": {"notes": ["By Löwdin's projections in the DFT code, Au1's d orbitals hold 9.80 electrons, and dxy + dx²−y² − (dxz + dyz)/2 − dz² is +0.01, with z along the axis of Vzz; Au2's d orbitals hold 9.70 electrons, and dxy + dx²−y² − (dxz + dyz)/2 − dz² is 0.00, with z along the axis of Vzz. These counts move charge from anions to cations, so they compare only between sites with like neighbours, and to about 0.03 electron. A positive imbalance makes Vzz more positive, but uneven p orbitals, which aren't counted, often outweigh it.", "The gradient at Au1 and Au2 is less sure than the known error says. Those of linear gold(I) were 11 to 38% too small, and those of square-planar gold(III) up to 1.9 mm/s off, most of all where the measured one is near zero.", "At La, Mg and Cu, a coarser mesh of k-points may change the gradient by up to a quarter, or by 0.04 × 10²¹ V/m² where it is small."]}, "run_times": {"this_property": ["r²SCAN single point with electric field gradients (8 atoms, 2,700 k-points): 97 s on 4 vCPUs (Intel Xeon).", "r²SCAN single point with electric field gradients on a coarser k-mesh as a check (8 atoms, 1,372 k-points): 79 s on 4 vCPUs (Intel Xeon).", "r²SCAN single point (8 atoms, 722 k-points): 32 s on 4 vCPUs (AMD EPYC).", "Together these used 14 vCPU-minutes."]}}